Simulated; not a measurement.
{"material": "amorphous Zr₈₀Cu₂₀", "nominal_atomic_percent": {"Cu": 20.0, "Zr": 80.0}, "how_its_cells_were_made": "The learned potential PET-MAD-S 1.6 cooled 6 melts of about 100 atoms (starting temperature 1800 to 2000 K) at 14 to 45 K/ps, with its pressure corrected to DFT's, to 45% of their starting temperature, and then to 300 K in a few ps. VASP, in r²SCAN at one k-point, without spin, then relaxed each glass's atoms and volume at 0 K. So fast a quench leaves more disorder than a real glass has, and the composition may really crystallise or unmix.", "cell": "Number 5 of 6. One cell's values scatter about the glass's.", "atoms_in_the_cell": {"Cu": 20, "Zr": 80}, "structure": {"method": "A learned potential's quench, relaxed in r²SCAN by VASP.", "cubic_cell_side_angstrom": 12.792, "positions_angstrom": {"Cu": [[12.72, 4.06, 2.16], [11.25, 12.32, 8.26], [8.13, 4.62, 2.47], [2.8, 10.63, 12.4], [10.97, 2.06, 4.62], [9.88, 5.86, 8.54], [7.61, 6.97, 8.56], [9.46, 10.67, 7.85], [11.38, 8.41, 1.24], [7.24, 9.4, 8.13], [3.31, 1.02, 1.24], [7.23, 7.72, 10.93], [5.79, 5.36, 7.75], [9.42, 0.92, 9.02], [10.81, 7.69, 4.07], [0.88, 9.42, 0.47], [11.37, 5.88, 6.41], [0.5, 6.01, 10.74], [1.16, 5.98, 6.48], [3.48, 12.59, 3.5]], "Zr": [[4.51, 3.64, 9.45], [11.81, 8.87, 11.37], [7.69, 10.52, 5.35], [2.61, 7.41, 1.4], [6.03, 0.47, 5.7], [8.45, 3.83, 12.56], [3.64, 10.16, 2.16], [9.9, 11.49, 10.67], [2.5, 5.8, 8.89], [0.26, 3.74, 5.43], [4.59, 2.35, 3.24], [2.54, 8.25, 4.47], [12.04, 12.49, 3.56], [12.64, 0.86, 6.46], [5.06, 12.2, 12.7], [11.66, 3.87, 12.18], [11.21, 10.8, 5.77], [1.37, 1.9, 3.36], [6.83, 5.06, 10.45], [0.22, 1.35, 0.34], [4.9, 10.14, 4.56], [2.98, 4.8, 3.74], [10.16, 1.3, 12.19], [7.21, 2.12, 1.69], [4.99, 7.76, 9.26], [6.74, 9.89, 1.9], [3.86, 5.82, 11.72], [7.95, 7.5, 3.75], [6.9, 10.52, 10.77], [5.01, 7.45, 3.0], [9.56, 3.41, 9.85], [2.36, 3.67, 0.99], [9.02, 9.1, 12.74], [0.14, 9.43, 3.06], [6.12, 4.94, 4.39], [10.04, 4.99, 4.32], [6.23, 7.85, 6.16], [7.2, 2.51, 7.81], [5.01, 2.75, 12.32], [11.2, 11.38, 0.84], [9.35, 0.33, 6.28], [2.07, 8.35, 10.89], [4.48, 3.36, 6.33], [0.37, 11.57, 11.27], [10.48, 2.66, 2.14], [8.16, 5.27, 6.59], [9.72, 9.9, 3.09], [2.46, 8.83, 7.7], [6.14, 12.43, 2.91], [10.34, 6.07, 1.62], [12.2, 7.22, 8.81], [1.68, 3.63, 10.85], [5.34, 4.78, 1.45], [9.97, 6.26, 11.35], [9.13, 0.09, 3.11], [0.39, 6.38, 0.4], [12.77, 8.29, 5.97], [12.28, 4.37, 8.64], [8.11, 2.57, 4.66], [1.65, 11.06, 5.16], [0.19, 6.22, 3.58], [3.75, 6.34, 6.23], [12.28, 1.45, 9.85], [1.86, 2.69, 7.99], [9.44, 8.61, 9.57], [2.9, 0.88, 5.9], [1.8, 12.28, 8.38], [9.55, 8.16, 6.39], [4.98, 8.72, 12.37], [4.68, 0.75, 8.79], [12.41, 10.03, 8.64], [7.37, 6.7, 0.61], [3.95, 10.75, 10.01], [4.68, 10.81, 7.2], [7.25, 12.1, 8.24], [7.15, 1.31, 10.81], [8.05, 12.21, 0.35], [1.44, 11.94, 1.65], [10.32, 3.05, 7.0], [2.62, 0.75, 11.19]]}}, "density": {"method": "The volume that VASP's r²SCAN gave after the learned potential's quench.", "known_error": "Against 31 measured amorphous metals it was 3% high on average, and its root-mean-square error in a change was 9%.", "g_per_cm3": 6.8}, "resistivity": {"method": "Calculated by the Kubo–Greenwood formula, in r²SCAN without spin, by our plane-wave PAW DFT code, at 500 eV on a shifted 3×3×3 mesh. The formula's delta function is broadened to a half-width of 0.1 eV at 1/e of its height. The conductivity is averaged over the axes. The structure is VASP's relaxed one, with no thermal motion, so the temperature enters only by the Fermi function. Spin–orbit coupling, localisation beyond the cell, and a real sample's impurities, voids and surfaces are left out.", "known_error": "It narrowly missed our bar on 93 measured amorphous metals with under 40% of Mn, Fe and Co. It was about 10% low on average, and the root-mean-square error of the logarithm was 26% (32% among films), against 53% for one constant. By a split made afterwards, the 71 that are based on transition metals give 21% against 28%, with 83% of clearly different pairs in the right order, where our bar is 85%. All ten that measure over 300 µΩ cm came out at 0.4 to 0.7 of that. Only one of the 93 held nitrogen, and none was a boride or phosphide of an early transition metal.", "at_300_k_microohm_cm": 144.0, "at_other_broadenings_microohm_cm": {"0.05 eV": 150.0, "0.2 eV": 144.0, "0.4 eV": 140.0}, "notes_on_the_results": {"cautions": ["Among the checked alloys that were calculated at 100 to 200 µΩ cm, one constant did as well as this method (22%), so a small difference from another such alloy may not be real."]}}, "density_of_states": {"method": "Our sums over the same levels, in r²SCAN without spin, by our plane-wave PAW DFT code, each broadened by exp(−x²/s²) with s = 0.15 eV, and counting both spins.", "known_error": "It wasn't checked against measurements. A measured Sommerfeld coefficient is larger than the bare one, by the electrons' coupling to vibrations and spins.", "at_the_fermi_level_per_ev_and_atom": 1.1}, "run_times": ["r²SCAN ground state and Kubo–Greenwood sums in our DFT code (100 atoms): 434 s on 16 vCPUs (AMD EPYC)."]}